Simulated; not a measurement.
{"formula": "C6H2BrClI2", "space_group": "P2_1", "property": "orbital make-up of the electronic states", "method": {"name": "r²SCAN+rVV10, with Löwdin's projections of the states", "program": "our DFT code", "known_error": "In our tests on 61 crystals, our DFT code and VASP agreed within 0.05 eV on a centre and 1 point on a share nine times in ten, but another choice of orbitals often changes a share by 10 to 60% of itself, and typically moves a centre by 0.1 eV, or by 0.3 for an early metal's d and 0.7 for a metal's p."}, "notes": ["Our DFT code projects the states on free atoms' orbitals, made orthogonal by Löwdin's method, and our own script averages over energy, so counts and shares are approximate.", "A shell's centre is the mean energy of the middle 80% of its filled states, over all its element's atoms, and its marks are the means around their 10% and 90% points. Its count includes its share of the bonds, so a formally empty shell has one too.", "Energies are from the valence-band top, and states are counted down to −12 eV, or −17 for C 2p, I 5p, Br 4p and Cl 3p. A shell may have gaps between its marks, so its centre is a mean and needn't be a level. Weight in a distant band can pull a mark far out, and the centre too.", "The shares of the highest filled and the lowest empty state are means over any states that are degenerate with them. Those within 0.3 eV can differ, since a flatter band nearby can outweigh that state.", "The rest of the states lies in shells that aren't named, such as most elements' outer s, or in no orbital, as between the atoms.", "These states are calculated without spin–orbit coupling, which would split Br 4p and I 5p.", "The remaining notes are on the crystal's structure and ground state.", "In a crystal of molecules, the gap in r²SCAN+rVV10 was typically 35 to 45% narrower than by G₀W₀ in our tests."], "structure": {"cell": {"a": 4.101, "b": 13.98, "c": 15.677, "beta": 93.97}, "sites": [["C", "2a", 0.1001, 0, 0.3982], ["C", "2a", 0.1038, 0.2044, 0.0317], ["C", "2a", 0.1029, 0.0155, 0.4856], ["C", "2a", 0.1527, 0.1344, 0.9707], ["C", "2a", 0.2197, 0.9164, 0.3645], ["C", "2a", 0.2198, 0.1884, 0.1156], ["C", "2a", 0.2384, 0.946, 0.5408], ["C", "2a", 0.3144, 0.049, 0.9933], ["C", "2a", 0.3517, 0.8472, 0.4203], ["C", "2a", 0.3821, 0.1047, 0.1399], ["C", "2a", 0.3688, 0.8617, 0.5088], ["C", "2a", 0.4281, 0.0351, 0.0787], ["H", "2a", -0.0243, 0.2701, 0.0143], ["H", "2a", 0.0023, 0.0808, 0.51], ["H", "2a", 0.2101, 0.9057, 0.2959], ["H", "2a", 0.4666, 0.0933, 0.2059], ["I", "2a", 0.0362, 0.6639, 0.1544], ["I", "2a", 0.2301, 0.9725, 0.6722], ["I", "2a", 0.3445, 0.4077, 0.8784], ["I", "2a", 0.5132, 0.7197, 0.3666], ["Br", "2a", 0.3752, 0.953, 0.9115], ["Br", "2a", 0.4328, 0.27, 0.4168], ["Cl", "2a", 0.054, 0.588, 0.671], ["Cl", "2a", 0.1555, 0.2737, 0.1928]], "relaxed_in": "r²SCAN+rVV10", "starting_structure": "a measured one from the Crystallography Open Database"}, "values": {"filled_shells": {"C 2p": {"electrons_per_atom": 3.0, "centre_eV": null, "lower_mark_eV": null, "upper_mark_eV": -1.4}, "H 1s": {"electrons_per_atom": 0.6, "centre_eV": -6.11, "lower_mark_eV": -9.3, "upper_mark_eV": -3.8}, "I 5p": {"electrons_per_atom": 4.9, "centre_eV": -1.84, "lower_mark_eV": -4.8, "upper_mark_eV": -0.4}, "Br 4p": {"electrons_per_atom": 5.0, "centre_eV": -2.68, "lower_mark_eV": -6.1, "upper_mark_eV": -0.7}, "Cl 3p": {"electrons_per_atom": 5.1, "centre_eV": -3.46, "lower_mark_eV": -6.8, "upper_mark_eV": -1.6}}, "shares_within_0.3_eV_of_the_valence_band_top_percent": {"I 5p": 63, "C 2p": 25, "Br 4p": 10, "Cl 3p": 2, "the rest": 1}, "shares_within_0.3_eV_of_the_conduction_band_bottom_percent": {"I 5p": 36, "C 2p": 26, "Br 4p": 9, "H 1s": 2, "Cl 3p": 2, "the rest": 25}, "shares_of_the_highest_filled_state_percent": {"I 5p": 72, "C 2p": 22, "Br 4p": 5, "the rest": 1}, "shares_of_the_lowest_empty_state_percent": {"I 5p": 37, "C 2p": 23, "Br 4p": 9, "H 1s": 3, "Cl 3p": 2, "the rest": 26}}, "ground_state": {"method": "r²SCAN+rVV10", "program": "our DFT code", "energy_above_hull_meV_per_atom": 288, "magnetic_order": "none"}, "notes_on_the_results": {"notes": ["Part of C 2p lies far down, among the s bands, which pull its lower mark down to −12.6 eV, and can pull its centre too, which comes out at −5.94 eV, so neither is given as a value."]}, "run_times": {"this_property": ["Our DFT code, r²SCAN+rVV10 single point with density of states (48 atoms, 54 k-points, 224-point k-mesh for the density of states): 7.5 min on 16 vCPUs (Intel Xeon)."]}}